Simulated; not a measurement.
{"formula": "Sr3BiS4", "space_group": "I4/mmm", "property": "relaxed structure and formation energy", "method": {"name": "r²SCAN+rVV10", "program": "our DFT code"}, "notes": ["A learned potential took the relaxation's first steps, and DFT finished it. No distortion of lower symmetry was looked for, except any that an order of spins or orbitals brings, so the crystal may be unstable against one.", "The values with spin–orbit coupling rest on a further run, with no atom moved. All the others leave it out. In our tests on six compounds, our DFT code and VASP differed by 0.01 eV per atom on average in the coupling's effect on the formation energy.", "The hull is built from a list of measured and predicted phases of these elements, in the same method. Most of those were relaxed by a learned potential and then loosely by DFT, which in a few left the potential's cell as it was.", "Without spin–orbit coupling, which lowers free atoms of Tl, Pb, Bi and Po, the cohesive energy is too high.", "The states at the Fermi level are averaged over about 0.1 eV.", "A label such as Sr1 counts that element's sites, in the structure's order.", "The formation energy is relative to fcc Sr (ferromagnetic in r²SCAN+rVV10, unlike the real metal; the moments lower that metal by about 8 meV per Sr atom), rhombohedral Bi and orthorhombic S₈.", "Our list of phases has no other structure of this formula, so none was compared."], "values": {"formation_energy_eV_per_atom": -1.873, "energy_above_hull_meV_per_atom": 94, "cohesive_energy_eV_per_atom": 4.46, "band_gap_eV": 0.0, "states_at_fermi_level_per_eV_per_atom": 0.12, "unenhanced_sommerfeld_coefficient_mJ_per_K2_per_mol_of_atoms": 0.28, "density_g_per_cm3": 4.63, "volume_Å3_per_atom": 26.91, "magnetic_order": "none", "formation_energy_with_spin_orbit_eV_per_atom": -1.892, "band_gap_with_spin_orbit_eV": 0.0, "states_at_fermi_level_with_spin_orbit_per_eV_per_atom": 0.1, "dimensions_of_bonding": 3, "is_polar": false, "nearest_neighbours_Å": {"Bi–S": 2.91, "Sr–S": 2.96}, "neighbours": {"Sr1": "6 S (2 at 3.00 and 4 at 3.02 Å) [SrS₆ octahedron]", "Sr2": "6 S (2 at 2.96 and 4 at 3.02 Å) [SrS₆ octahedron]", "Bi": "6 S (2 at 2.91 and 4 at 3.02 Å) [BiS₆ octahedron]", "S1": "4 Sr (2 at 2.96 and 2 at 3.02 Å) and 2 Bi at 3.02 Å", "S2": "1 Bi at 2.91 Å and 5 Sr (1 at 3.00 and 4 at 3.02 Å)"}, "lowest_mixture_of_other_formulas": [{"formula": "SrS", "space_group": "Fm-3m", "share_of_atoms": 0.639, "formation_energy_eV_per_atom": -2.489, "structure_is_from": "the Materials Project"}, {"formula": "Sr4Bi6S13", "space_group": "P2_1/m", "share_of_atoms": 0.319, "formation_energy_eV_per_atom": -1.178, "structure_is_by_analogy": true}, {"formula": "Bi", "share_of_atoms": 0.042}], "energy_above_that_mixture_meV_per_atom": 94}, "structure": {"cell": {"a": 6.034, "c": 11.823}, "sites": [["Sr", "2a", 0, 0, 0], ["Sr", "4d", 0, 0.5, 0.25], ["Bi", "2b", 0, 0, 0.5], ["S", "4c", 0, 0.5, 0], ["S", "4e", 0, 0, 0.2535]], "relaxed_in": "r²SCAN+rVV10", "before_relaxation": {"source": "a calculated one from the Alexandria database", "space_group": "I4/mmm", "cell": {"a": 6.095, "c": 11.908}, "sites": [["Sr", "2a", 0, 0, 0], ["Sr", "4d", 0, 0.5, 0.25], ["Bi", "2b", 0, 0, 0.5], ["S", "4c", 0, 0.5, 0], ["S", "4e", 0, 0, 0.254]]}}, "notes_on_the_results": {"notes": ["Through its 6 S, Sr1 shares edges with 8 Sr and 4 Bi, and corners with 4 Sr (Sr–S–Sr 180°) and 2 Bi. Through its 6 S, Sr2 shares edges with 8 Sr and 4 Bi, and corners with 6 Sr (Sr–S–Sr 178 to 180°). Through its 6 S, Bi shares edges with 12 Sr, and corners with 2 Sr and 4 Bi (Bi–S–Bi 180°).", "No moments survive from a start with parallel spins. The first, coarse run had moments, which died in the relaxation."], "on_the_method": {"known_error": "On compounds with a large volume per atom in our tests, it missed measured formation enthalpies by 0.06 eV per atom and volumes by 1.7% on average. Its competing phases and elements may have used any of our builds. Put on one zero, their energies agreed within 0.13 meV per atom in nine of ten, but about one magnetic run in fifty ended in another state."}}, "run_times": {"relaxation_and_ground_state": ["The learned potential PET-MAD, first guess at the structure, which DFT may not use (8 atoms): 14 s on 4 vCPUs (AMD EPYC).", "Our DFT code, r²SCAN+rVV10 single point, 4 runs (8 atoms): from 6 s (147 k-points, light settings) to 13 s (432 k-points) on 4 vCPUs, summing to 39 s.", "Our DFT code, r²SCAN+rVV10 relaxation, 2 runs (8 atoms, 200 k-points, spin-polarised, 4 steps): 9 to 11 s each on 16 vCPUs (AMD EPYC).", "Our DFT code, r²SCAN+rVV10 single point with band energies (8 atoms, 200 k-points, bands at 112 k-points): 8 s on 16 vCPUs (AMD EPYC).", "Our DFT code, r²SCAN+rVV10 single point with density of states (8 atoms, 5×5×5 k-mesh, 10×10×10 k-mesh for the density of states): 6 s on 16 vCPUs (AMD EPYC).", "Our DFT code, r²SCAN+rVV10+SOC single point with density of states (8 atoms, 5×5×5 k-mesh, 10×10×10 k-mesh for the density of states): 14 s on 16 vCPUs (AMD EPYC).", "Together these used 16 vCPU-minutes."]}}